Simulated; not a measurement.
{"formula": "ZrPd2Cu", "space_group": "Pmmn", "property": "optical response and colour of a metal", "method": {"name": "r²SCAN", "program": "dft", "known_error": "In our tests on 21 metals, its reflectance near 633 nm missed the measured one by 4 percentage points in the median, but by 19 to 28 in copper, TiN and AuAl₂, and in an earlier test by 38 in VN."}, "notes": ["The spectrum is that of independent particles, without local fields or spin–orbit coupling. The free electrons' damping isn't calculated, but taken as 0.1 eV. The transitions between bands are smeared by 0.1 eV, and their lifetimes, which would smooth peaks and dips, are left out.", "A reflectance is a flat surface's at normal incidence, and the colour is that of its mirror reflection in daylight. They and ε are means over polarisations. The film is free-standing and has that mean ε, and the sunlight is AM1.5G. The sphere is far smaller than the wavelength, and a value for a range is a mean over photon energy.", "r²SCAN puts the filled d bands of Cu too high, so any transitions from them begin too low, in a true metal by some tenths of an eV.", "The lowest plasmon is taken as the first energy at which ε₁ rises through zero with an ε₂ under 2, or under 5 if that zero is sharp. The strongest peak of energy loss can lie far higher. Over 8 eV ε₁ often grazes zero, so the plasmon can be many eV wide, and another zero could have counted. Its energy hasn't been tested against measurement."], "values": {"unscreened_plasma_energy_of_free_electrons_eV": 4.8, "least_unscreened_plasma_energy_over_polarisations_eV": 3.7, "polarisation_of_plasmon_and_onset": "along a", "lowest_plasmon_eV": 11.08, "interband_onset_eV": null, "reflectance_percent": {"450 nm": 52, "550 nm": 51, "633 nm": 52, "650 nm": 51}, "permittivity_at_633_nm": {"ε1": 9.3, "ε2": 20}, "interband_ε2": {"0.5 eV": 28, "0.75 eV": 28, "1 eV": 20, "1.25 eV": 16, "1.5 eV": 16, "2 eV": 20, "3 eV": 18, "5 eV": 10}, "colour_CIELAB": {"L*": 77, "a*": 1, "b*": 0, "C*": 1}, "sunlight_absorbed_by_an_opaque_piece_percent": 46, "daylight_through_a_10_nm_film_percent": 21, "width_of_hyperbolic_range_eV": 0.0, "absorption_of_a_small_sphere_in_water_um2_per_um3": {"400 to 700 nm": 11, "700 to 1350 nm": 6.4}, "mean_interband_ε2_from_800_to_2500_nm": 22}, "structure": {"origin_choice": 2, "cell": {"a": 4.591, "b": 5.566, "c": 4.865}, "sites": [["Zr", "2a", 0.25, 0.25, 0.1551], ["Pd", "4e", 0.25, 0.5001, 0.6726], ["Cu", "2b", 0.25, 0.75, 0.1902]], "relaxed_in": "r²SCAN", "starting_structure": "a calculated one from the Alexandria database"}, "ground_state": {"method": "r²SCAN", "program": "dft", "energy_above_hull_meV_per_atom": 24, "magnetic_order": "none"}, "notes_on_the_results": {"notes": ["The free electrons' plasma energy is 4.80 eV (5.3 along a, 5.3 along b and 3.7 along c). The plasmon is given for light polarised along a, where the crystal conducts best. That polarisation's ε₁ first rises through zero at 1.49 eV, but with an ε₂ of 10 that is too damped to count as a plasmon. The lowest zero that is sharp, or has little loss, is the plasmon at 11.08 eV.", "Up to 8 eV, the mean ε₂ of the transitions between bands has local peaks of 32 at 0.6 eV and 21 at 2.4 eV. For light polarised along a, the ε₂ of the transitions between bands is already over 1 at 0.3 eV, the lowest energy that is looked at, so no onset is given. A clear window, in which it stays under 1 just above the plasmon, is looked for only where the plasmon lies under 5 eV.", "At 633 nm, by axis, ε is 12 + 19i along a, −2.9 + 22i along b and 19 + 20i along c. Depending on the polarisation, it reflects 48% along a, 58% along b and 49% along c, a contrast of 10 points.", "Between 0.5 and 5 eV, a small sphere of it in water absorbs with its most prominent peak at 1.43 eV, where its cross-section for each volume is 8.3 μm² per μm³ and ε is −2.4 + 11i for the polarisation that absorbs most. By 5 eV that cross-section has risen further, to 54. The sphere's plasmon needs ε₁ near −3.5 and a small ε₂.", "From 3.63 eV to 4.54 eV, ε₁ is negative for one polarisation and positive for another, and that is the widest of several such stretches. But to count as hyperbolic it has to be larger in size than ε₂ in both, and no such range is 0.05 eV wide. Within that stretch it comes nearest at 3.88 eV, where ε is 3.1 + 11i along a, −4.2 + 14i along b and −0.71 + 13i along c."]}, "run_times": {"this_property": ["r²SCAN single point with independent-particle optics (8 atoms, 490 k-points, 245-point k-mesh for the optics, 138 bands, k·p interpolation between the k-points): 77 s on 4 vCPUs (AMD EPYC)."]}}